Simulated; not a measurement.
{"formula": "VRhSb", "space_group": "F-43m", "property": "Bader charges", "method": {"name": "r²SCAN, with Bader's analysis of the density", "program": "our DFT code", "known_error": "In our tests on over 100 crystals, our DFT code's and VASP's mean charges of an element differed by 0.01 e in the median, and by about 0.3 e at most, in perchlorates, where our DFT code's match a calculation with all the electrons."}, "notes": ["A Bader charge is not an oxidation state: in a salt it's usually smaller, and in an alloy it also counts how the atoms share the space.", "Our own script averages the atoms' charges, and gives any maximum of the density on a bond between two like atoms of a non-metal or metalloid to those atoms.", "Electrons between the atoms, as in an electride, count as an atom's unless the density has a maximum there.", "The values leave out spin–orbit coupling.", "The remaining notes are on the crystal's structure and ground state.", "r²SCAN can give a metal moments that are too large, or that the real one lacks, and can choose the wrong order.", "r²SCAN's large moments on V made several metals' volumes over 5% too large in our tests."], "caution": "The crystal's structure or ground state is in some doubt; see the notes after the results.", "structure": {"cell": {"a": 6.067}, "sites": [["V", "4a", 0, 0, 0], ["Rh", "4c", 0.25, 0.25, 0.25], ["Sb", "4b", 0.5, 0.5, 0.5]], "relaxed_in": "r²SCAN", "starting_structure": "a calculated one from the Open Quantum Materials Database"}, "values": {"mean_charges_e": {"V": 1.16, "Rh": -1.19, "Sb": 0.02}, "mean_basin_volumes_Å3": {"V": 11.7, "Rh": 20.8, "Sb": 23.3}}, "ground_state": {"method": "r²SCAN", "program": "our DFT code", "energy_above_hull_meV_per_atom": 3, "magnetic_order": "antiferromagnetic"}, "notes_on_the_results": {"notes": ["The remaining notes are on the crystal's structure and ground state.", "In its magnetic order, a distortion strains the crystal by up to 0.9%, which is averaged out in the structure that is given."]}, "run_times": {"this_property": ["Our DFT code, r²SCAN single point with Bader charges (6 atoms, 768 k-points, spin-polarised): 87 s on 4 vCPUs (AMD EPYC)."]}}